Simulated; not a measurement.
{"formula": "TiSn6F16", "space_group": "C2/c", "property": "orbital make-up of the electronic states", "method": {"name": "r²SCAN+rVV10, with Löwdin's projections of the states", "program": "our DFT code", "known_error": "In our tests on 61 crystals, our DFT code and VASP agreed within 0.05 eV on a centre and 1 point on a share nine times in ten, but another choice of orbitals often changes a share by 10 to 60% of itself, and typically moves a centre by 0.1 eV, or by 0.3 for an early metal's d and 0.7 for a metal's p."}, "notes": ["Our DFT code projects the states on free atoms' orbitals, made orthogonal by Löwdin's method, and our own script averages over energy, so counts and shares are approximate.", "A shell's centre is the mean energy of the middle 80% of its filled states, over all its element's atoms, and its marks are the means around their 10% and 90% points. Its count includes its share of the bonds, so a formally empty shell has one too.", "What a shell has below the lowest energy that is counted, as in the 2s bands of N, O and F, is left out, so its count can be short.", "Energies are from the valence-band top, and states are counted down to −12 eV, or −17 for Sn 5s. A shell may have gaps between its marks, so its centre is a mean and needn't be a level. Weight in a distant band can pull a mark far out, and the centre too.", "The shares of the highest filled and the lowest empty state are means over any states that are degenerate with them. Those within 0.3 eV can differ, since a flatter band nearby can outweigh that state.", "The rest of the states lies in shells that aren't named, such as most elements' outer s, or in no orbital, as between the atoms. Most metals' empty p shells aren't projected on, so their neighbours' counts and shares take in part of that weight.", "These states are calculated without spin–orbit coupling, which would split Sn 5p.", "The remaining notes are on the crystal's structure and ground state.", "The gap of a halide in r²SCAN+rVV10 is typically 25 to 35% too narrow, by our tests."], "values": {"filled_shells": {"Ti 3d": {"electrons_per_atom": 1.7, "centre_eV": -5.41, "lower_mark_eV": -6.2, "upper_mark_eV": -3.8}, "Sn 5s": {"electrons_per_atom": 1.7, "centre_eV": -3.07, "lower_mark_eV": -7.5, "upper_mark_eV": -0.3}, "Sn 5p": {"electrons_per_atom": 0.8, "centre_eV": -3.51, "lower_mark_eV": -5.8, "upper_mark_eV": -0.4}, "F 2p": {"electrons_per_atom": 5.6, "centre_eV": -4.19, "lower_mark_eV": -6.1, "upper_mark_eV": -2.9}}, "shares_within_0.3_eV_of_the_valence_band_top_percent": {"Sn 5s": 52, "F 2p": 30, "Sn 5p": 16, "Ti 3d": 1, "the rest": 1}, "shares_within_0.3_eV_of_the_conduction_band_bottom_percent": {"Ti 3d": 81, "F 2p": 14, "Sn 5p": 2, "the rest": 2}, "shares_of_the_highest_filled_state_percent": {"Sn 5s": 54, "F 2p": 29, "Sn 5p": 16, "the rest": 1}, "shares_of_the_lowest_empty_state_percent": {"Ti 3d": 81, "F 2p": 13, "Sn 5p": 4, "the rest": 2}}, "structure": {"cell": {"a": 17.811, "b": 7.586, "c": 10.885, "beta": 90.97}, "sites": [["Ti", "4e", 0, 0.1709, 0.25], ["Sn", "8f", 0.0702, 0.331, 0.8929], ["Sn", "8f", 0.1437, 0.1048, 0.5295], ["Sn", "8f", 0.2073, 0.4103, 0.179], ["F", "8f", 0.0419, 0.1671, 0.093], ["F", "8f", 0.068, 0.346, 0.3008], ["F", "8f", 0.069, 0.0023, 0.797], ["F", "8f", 0.1307, 0.4947, 0.0116], ["F", "8f", 0.1504, 0.3594, 0.7504], ["F", "8f", 0.1607, 0.1593, 0.9541], ["F", "8f", 0.2202, 0.0068, 0.6575], ["F", "8f", 0.235, 0.1319, 0.4053]], "relaxed_in": "r²SCAN+rVV10", "starting_structure": "a calculated one from the Materials Project"}, "ground_state": {"method": "r²SCAN+rVV10", "program": "our DFT code", "energy_above_hull_meV_per_atom": 0, "magnetic_order": "none"}, "run_times": {"this_property": ["Our DFT code, r²SCAN+rVV10 single point with density of states (46 atoms, 48 k-points, 320-point k-mesh for the density of states): 5.9 min on 16 vCPUs (AMD EPYC)."]}}